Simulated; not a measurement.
{"formula": "Sr2Rh3Si", "space_group": "R-3m", "property": "relaxed structure and formation energy", "method": {"name": "r²SCAN", "program": "dft", "known_error": "On alloys and other crystals with few anions or none in our tests, it missed measured formation enthalpies by 0.05 eV per atom and volumes by 1.5% on average. Its competing phases and elements may have used any of our builds. Put on one zero, their energies agreed within 0.13 meV per atom in nine of ten, but about one magnetic run in fifty ended in another state."}, "notes": ["A learned potential took the relaxation's first steps, and DFT finished it. No distortion of lower symmetry was looked for, except any that an order of spins or orbitals brings, so the crystal may be unstable against one.", "The hull is built from a list of measured and predicted phases of these elements, in the same method. Most of those were relaxed by a learned potential and then loosely by DFT, which in a few left the potential's cell as it was.", "In our tests the cohesive energies of 22 transition metals missed by 0.4 eV per atom on average, and a compound carries its elements' errors in proportion.", "The states at the Fermi level are averaged over about 0.1 eV.", "The formation energy is relative to fcc Sr (ferromagnetic in r²SCAN, unlike the real metal; the moments lower that metal by about 8 meV per Sr atom), fcc Rh and diamond Si.", "Our list of phases has no other structure of this formula, so none was compared."], "structure": {"cell": {"a": 5.676, "c": 11.938}, "sites": [["Sr", "6c", 0, 0, 0.3721], ["Rh", "9d", 0.5, 0, 0.5], ["Si", "3a", 0, 0, 0]], "relaxed_in": "r²SCAN", "before_relaxation": {"source": "a calculated one from the Alexandria database", "space_group": "R-3m", "cell": {"a": 5.714, "c": 12.065}, "sites": [["Sr", "6c", 0, 0, 0.3723], ["Rh", "9d", 0.5, 0, 0.5], ["Si", "3a", 0, 0, 0]]}}, "values": {"formation_energy_eV_per_atom": -0.555, "energy_above_hull_meV_per_atom": 50, "cohesive_energy_eV_per_atom": 4.65, "band_gap_eV": 0.0, "states_at_fermi_level_per_eV_per_atom": 0.46, "unenhanced_sommerfeld_coefficient_mJ_per_K2_per_mol_of_atoms": 1.08, "density_g_per_cm3": 7.66, "volume_Å3_per_atom": 18.5, "magnetic_order": "none", "dimensions_of_bonding": 3, "is_polar": false, "nearest_neighbours_Å": {"Rh–Si": 2.58, "Sr–Rh": 2.95}, "neighbours": {"Sr": "9 Rh (3 at 2.95 and 6 at 3.22 Å), 4 Sr (1 at 3.05 and 3 at 3.41 Å) and 3 Si at 3.31 Å", "Rh": "2 Si at 2.58 Å (180° apart), 4 Rh at 2.84 Å and 6 Sr (2 at 2.95 and 4 at 3.22 Å)", "Si": "6 Rh at 2.58 Å and 6 Sr at 3.31 Å [icosahedron]"}, "lowest_mixture_of_other_formulas": [{"formula": "Sr3Rh7Si2", "space_group": "R-3m", "share_of_atoms": 0.562, "formation_energy_eV_per_atom": -0.629, "structure_is_by_analogy": true}, {"formula": "Sr5Rh2", "space_group": "C2/c", "share_of_atoms": 0.219, "formation_energy_eV_per_atom": -0.195, "structure_is_from": "Alexandria"}, {"formula": "SrRh3Si2", "space_group": "Imma", "share_of_atoms": 0.219, "formation_energy_eV_per_atom": -0.954, "structure_is_from": "our own calculations"}], "energy_above_that_mixture_meV_per_atom": 50}, "notes_on_the_results": {"notes": ["No lower state came from starting with parallel spins."]}, "run_times": {"relaxation_and_ground_state": ["The learned potential PET-MAD, first guess at the structure, which DFT may not use (6 atoms): 11 s on 4 vCPUs (AMD EPYC).", "r²SCAN single point, 5 runs (6 atoms): from 4 s (7×7×7 k-mesh, light settings) to 7 s (10×10×10 k-mesh) on 4 vCPUs (AMD EPYC), summing to 29 s.", "r²SCAN relaxation (6 atoms, 7×7×7 k-mesh, 5 steps): 7 s on 4 vCPUs (AMD EPYC).", "r²SCAN relaxation (6 atoms, 10×10×10 k-mesh, 4 steps): 11 s on 16 vCPUs (Intel Xeon).", "r²SCAN single point with band energies (6 atoms, 500 k-points, bands at 247 k-points): 11 s on 4 vCPUs (AMD EPYC).", "Together these used 6.8 vCPU-minutes."]}}